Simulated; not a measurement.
{"formula": "FeNi6Ag", "space_group": "P4/mmm", "property": "optical response and colour of a metal", "method": {"name": "r²SCAN", "program": "dft", "known_error": "In our tests on 21 metals, its reflectance near 633 nm missed the measured one by 4 percentage points in the median, but by 19 to 28 in copper, TiN and AuAl₂, and in an earlier test by 38 in VN."}, "notes": ["The spectrum is that of independent particles, without local fields or spin–orbit coupling. The free electrons' damping isn't calculated, but taken as 0.1 eV. The transitions between bands are smeared by 0.1 eV, and their lifetimes, which would smooth peaks and dips, are left out.", "A reflectance is a flat surface's at normal incidence, and the colour is that of its mirror reflection in daylight. They and ε are means over polarisations. The film is free-standing and has that mean ε, and the sunlight is AM1.5G. The sphere is far smaller than the wavelength, and a value for a range is a mean over photon energy.", "These are the figures of the magnetic order that is given, and can change much with that order. The plasma energy and colour can be far off if the moments are false.", "The lowest plasmon is taken as the first energy at which ε₁ rises through zero with an ε₂ under 2, or under 5 if that zero is sharp.", "The remaining notes are on the crystal's structure and ground state.", "r²SCAN puts the magnetic metals Cr, Fe and Co too low in energy beside many of their compounds, so one that has been made can seem unstable, most of all where that element is among its competing phases.", "r²SCAN can give a metal moments that are too large, or that the real one lacks, and can choose the wrong order."], "structure": {"cell": {"a": 3.584, "c": 7.149}, "sites": [["Fe", "1a", 0, 0, 0], ["Ni", "1c", 0.5, 0.5, 0], ["Ni", "1d", 0.5, 0.5, 0.5], ["Ni", "4i", 0, 0.5, 0.2354], ["Ag", "1b", 0, 0, 0.5]], "relaxed_in": "r²SCAN", "starting_structure": "a guess, made by putting other elements into a known structure and scaling its cell"}, "values": {"unscreened_plasma_energy_of_free_electrons_eV": 6.26, "least_unscreened_plasma_energy_over_polarisations_eV": 5.92, "polarisation_of_plasmon_and_onset": "none, as they are those of the mean ε", "lowest_plasmon_eV": null, "interband_onset_eV": null, "reflectance_percent": {"450 nm": 64, "550 nm": 70, "633 nm": 71, "650 nm": 71}, "permittivity_at_633_nm": {"ε1": -16, "ε2": 24}, "interband_ε2": {"0.5 eV": 52, "0.75 eV": 40, "1 eV": 39, "1.25 eV": 39, "1.5 eV": 34, "2 eV": 23, "3 eV": 10, "5 eV": 5.0}, "plasmonic_quality_−ε1/ε2_at_633_nm": 0.66, "colour_CIELAB": {"L*": 87, "a*": -2, "b*": 4, "C*": 5}, "sunlight_absorbed_by_an_opaque_piece_percent": 29, "daylight_through_a_10_nm_film_percent": 19, "width_of_hyperbolic_range_eV": 0.0, "absorption_of_a_small_sphere_in_water_um2_per_um3": {"400 to 700 nm": 15, "700 to 1350 nm": 3.5}, "mean_interband_ε2_from_800_to_2500_nm": 40}, "ground_state": {"method": "r²SCAN", "program": "dft", "energy_above_hull_meV_per_atom": 134, "magnetic_order": "ferromagnetic"}, "notes_on_the_results": {"notes": ["The free electrons' plasma energy is 6.26 eV (6.4 across c and 5.9 along c). The mean ε₁ first rises through zero at 10.23 eV, but with an ε₂ of 2.1 that is too damped to count as a plasmon. With such a loss a zero counts only if its width is under a fifth of its energy, and this one's width is more than that energy. The mean ε has no plasmon up to 24 eV.", "The mean ε₂ of the transitions between bands is already over 1 at 0.3 eV, the lowest energy that is looked at, so no onset is given.", "At 633 nm, depending on the polarisation, it reflects 69% across c and 75% along c, a contrast of 6 points.", "The absorption of a small sphere of it in water has no strong, clear peak between 0.5 and 5 eV, but rises to 99 μm² per μm³ by 5 eV. The sphere's plasmon needs ε₁ near −3.5 and a small ε₂."]}, "run_times": {"this_property": ["r²SCAN single point with independent-particle optics (8 atoms, 968 k-points, 484-point k-mesh for the optics, 143 bands, k·p interpolation between the k-points, spin-polarised): 3.3 min on 4 vCPUs (AMD EPYC)."]}}